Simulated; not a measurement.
{"formula": "InPaSe3", "space_group": "Cmcm", "property": "relaxed structure and formation energy", "method": {"name": "r²SCAN+rVV10", "program": "dft", "known_error": "On compounds of Pa to Cm in our tests, with or without rVV10, it missed over 50 measured formation enthalpies by 0.07 to 0.08 eV per atom and 147 volumes by 2.2% on average. Its competing phases and elements may have used any of our builds. Put on one zero, their energies agreed within 0.13 meV per atom in nine of ten, but about one magnetic run in fifty ended in another state."}, "notes": ["The values with spin–orbit coupling rest on a further run, with no atom moved. All the others leave it out. With Pa to Cm we haven't tested the coupling's effect on the formation energy against measurement, and it can differ much between functionals and between programs.", "The hull is built from a list of measured and predicted phases of these elements, in the same method. Most of those were relaxed by a learned potential and then loosely by DFT, which in a few left the potential's cell as it was.", "In our tests the cohesive energies of Th to Cm missed by up to 1 eV per atom.", "A label such as Se1 counts that element's sites, in the structure's order.", "The formation energy is relative to fcc In, tetragonal Pa and trigonal Se.", "Our list of phases has no other structure of this formula, so none was compared.", "Few compounds of Pa have been made, so a missing competing phase is likelier than usual.", "Protactinium has no stable isotope, so this crystal is radioactive.", "With spin–orbit coupling a gap in r²SCAN+rVV10 is usually too narrow, so it needn't be nearer the real one than the gap without."], "caution": "Some of these results are doubtful; see the notes after them.", "structure": {"cell": {"a": 4.138, "b": 13.549, "c": 10.61}, "sites": [["In", "4c", 0, 0.2766, 0.25], ["Pa", "4a", 0, 0, 0], ["Se", "4c", 0, 0.9386, 0.25], ["Se", "8f", 0, 0.369, 0.5444]], "relaxed_in": "r²SCAN+rVV10", "before_relaxation": {"source": "a calculated one from the Alexandria database", "space_group": "Cmcm", "cell": {"a": 4.166, "b": 14.089, "c": 10.766}, "sites": [["In", "4c", 0, 0.2873, 0.25], ["Pa", "4a", 0, 0, 0], ["Se", "4c", 0, 0.9457, 0.25], ["Se", "8f", 0, 0.3734, 0.5421]]}}, "values": {"formation_energy_eV_per_atom": -1.148, "energy_above_hull_meV_per_atom": 96, "cohesive_energy_eV_per_atom": 4.67, "band_gap_eV": 0.99, "gap_is_direct": false, "least_direct_gap_eV": 1.03, "density_g_per_cm3": 6.51, "volume_Å3_per_atom": 29.74, "magnetic_order": "none", "formation_energy_with_spin_orbit_eV_per_atom": -1.16, "band_gap_with_spin_orbit_eV": 0.77, "least_direct_gap_with_spin_orbit_eV": 0.83, "dimensions_of_bonding": 2, "is_polar": false, "nearest_neighbours_Å": {"Pa–Se": 2.77, "In–Se": 3.02}, "neighbours": {"In": "8 Se (2 at 3.02, 2 at 3.36 and 4 at 3.60 Å)", "Pa": "6 Se (4 at 2.77 and 2 at 2.78 Å) [PaSe₆ octahedron, angles 83 to 97°]", "Se1": "2 Pa at 2.78 Å and 2 In at 3.02 Å", "Se2": "2 Pa at 2.77 Å (97° apart) and 3 In (1 at 3.36 and 2 at 3.60 Å)"}, "lowest_mixture_of_other_formulas": [{"formula": "PaSe2", "space_group": "Pnma", "share_of_atoms": 0.6, "formation_energy_eV_per_atom": -1.637, "structure_is_by_analogy": true}, {"formula": "InSe", "space_group": "R3m", "share_of_atoms": 0.4, "formation_energy_eV_per_atom": -0.654, "structure_is_from": "the Materials Project"}], "energy_above_that_mixture_meV_per_atom": 96}, "notes_on_the_results": {"notes": ["DFT reaches this structure both by itself and after a learned potential has taken the relaxation's first steps. No distortion of lower symmetry was looked for, except any that an order of spins or orbitals brings, so the crystal may be unstable against one.", "Through its 8 Se, In shares faces with 2 In, edges with 4 In and 6 Pa, and corners with 4 Pa. Through its 6 Se, Pa shares edges with 6 In and 2 Pa, and corners with 4 In and 2 Pa (Pa–Se–Pa 145°).", "The strongest bonds, judged by their lengths, form layers, and the shortest contact between those is In–Se at 3.60 Å.", "No moments survive from a start with parallel spins.", "The band gap is indirect, from Γ to the zone-boundary point k = (0.5, 0.5, 0). The least direct gap lies at Γ. Here k is in the reciprocal axes of the conventional cell.", "At its size, the gap in r²SCAN+rVV10 is typically 20 to 40% too narrow, by our tests, and can be under half the real one."]}, "run_times": {"relaxation_and_ground_state": ["The learned potential PET-MAD, first guess at the structure, which DFT may not use (10 atoms): 8 s on 4 vCPUs (AMD EPYC).", "r²SCAN+rVV10 single point, 3 runs (10 atoms, 48 k-points): from 8 s to 22 s (spin-polarised) on 4 vCPUs (Intel Xeon), summing to 48 s.", "r²SCAN+rVV10 relaxation, 2 runs (10 atoms): 9 s (144 k-points, 2 steps) and 18 s (80 k-points, 8 steps) on 16 vCPUs (Intel Xeon).", "r²SCAN+rVV10 relaxation, 2 runs (10 atoms, 24 k-points): 14 s (4 steps) and 17 s (5 steps) on 4 vCPUs (Intel Xeon).", "r²SCAN+rVV10 single point with band energies (10 atoms, 96 k-points, bands at 99 k-points): 11 s on 16 vCPUs (Intel Xeon).", "r²SCAN+rVV10 single point with band energies (10 atoms, 96 k-points, bands at 18 k-points): 15 s on 4 vCPUs (Intel Xeon).", "r²SCAN+rVV10+SOC single point with band energies, 2 runs (10 atoms, 48 k-points): 12 s (with a search for the band edges over many further k-points) and 16 s (bands at 11 k-points) on 16 vCPUs (Intel Xeon).", "Together these used 24 vCPU-minutes."]}}